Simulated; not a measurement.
{"formula": "Cs3Mo2I9", "space_group": "P6_3/mmc", "property": "band gap", "method": {"name": "HSE06, without phonons or spin–orbit coupling", "program": "dft", "known_error": "In our one test on a magnet of a 4d or 5d metal HSE06's gap was about 2 eV wider than the measured one, and in 44 magnetic insulators of 3d metals it missed by 0.7 eV on average."}, "notes": ["Whether the gap is direct is judged in the zone of the magnetic cell, which is twice as large as the crystal's primitive cell and folds its bands.", "Spin–orbit coupling, which is left out, may narrow this gap.", "In our tests on 207 iodides, it took 0.2 eV off the gap in the median, and up to 0.5.", "Excitations within a partly filled d shell can absorb light far below this gap.", "An atomic sphere holds only a third to three quarters of a 4d or 5d ion's spin.", "The remaining notes are on the crystal's structure and ground state.", "r²SCAN+U+rVV10 can choose the wrong magnetic order, or give one to a crystal that really has none."], "caution": "The crystal's structure or ground state is in some doubt; see the notes after the results.", "values": {"band_gap_eV": 2.74, "gap_type": "direct", "least_direct_gap_eV": 2.74, "band_gap_with_spin_orbit_eV": null, "sizes_of_the_largest_moments_within_atomic_spheres_μB": {"Mo": 2.35}}, "structure": {"cell": {"a": 8.124, "c": 20.361}, "sites": [["Cs", "2b", 0, 0, 0.25], ["Cs", "4f", "1/3", "2/3", 0.0709], ["Mo", "4f", "1/3", "2/3", 0.663], ["I", "6h", 0.5035, 0.007, 0.25], ["I", "12k", 0.169, 0.338, 0.5872]], "relaxed_in": "r²SCAN+U+rVV10 (U = 2.7 eV on Mo)", "starting_structure": "a measured one from the Crystallography Open Database"}, "ground_state": {"method": "r²SCAN+U+rVV10", "program": "dft", "energy_above_hull_meV_per_atom": 0, "band_gap_eV": 2.16, "band_gap_with_spin_orbit_eV": 1.97, "magnetic_order": "antiferromagnetic"}, "notes_on_the_results": {"notes": ["HSE06 with spin–orbit coupling isn't set up here for magnets. The change that the coupling makes in r²SCAN+U+rVV10 would leave a gap of 2.54 eV, but what it does to this partly filled shell there needn't hold in HSE06.", "The remaining notes are on the crystal's structure and ground state.", "A U works against bonds between atoms of Mo or W, and favours moments in their place. In this crystal, atoms of Mo or W have moments, and their polyhedra share edges or faces. Not all such neighbours really bond. But if these do, their moments, their couplings and the gap may be false, and a form with shorter bonds may be more stable.", "The ground state's band edges weren't searched for again with spin–orbit coupling, so its gap with that may be too wide.", "The gap in r²SCAN+U+rVV10 may be too narrow, but a U on Mo or W can also open a gap in a crystal that is really a metal."]}, "run_times": {"this_property": ["HSE06 single point (56 atoms, 2 k-points, spin-polarised): 77 s on 32 vCPUs (AMD EPYC)."]}}